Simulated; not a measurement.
{"formula": "Ti2PdCu3", "space_group": "C2/c", "property": "a calculation that gave no result", "of": {"calculation": "magnetocrystalline anisotropy", "settings": {"functional": "r2SCAN", "self-consistent": false}}, "method": {"name": "magnetocrystalline anisotropy, for the crystal as relaxed in r²SCAN", "program": "dft"}, "caution": "The crystal's structure or ground state is in some doubt; see the notes after the results.", "structure": {"cell": {"a": 6.704, "b": 7.403, "c": 6.703, "beta": 100.64}, "sites": [["Ti", "8f", 0.1264, 0.2448, 0.123], ["Pd", "4e", 0, 0.9157, 0.25], ["Cu", "4e", 0, 0.5729, 0.25], ["Cu", "8f", 0.2365, 0.412, 0.5]], "relaxed_in": "r²SCAN", "starting_structure": "a calculated one from the Alexandria database"}, "ground_state": {"method": "r²SCAN", "program": "dft", "energy_above_hull_meV_per_atom": 79, "magnetic_order": "antiferromagnetic"}, "notes_on_the_results": {"notes": ["The anisotropy is not settled, since the spins' response to spin–orbit coupling could not be solved.", "The remaining notes are on the crystal's structure and ground state.", "DFT often gives a metal weak moments that the real one lacks, so this one's may not be real."]}, "run_times": {"this_calculation": ["r²SCAN single point with force-theorem magnetic anisotropy, stopped by an error (12 atoms, 288 k-points, spin-polarised): 2.5 min on 16 vCPUs (Intel Xeon)."]}}